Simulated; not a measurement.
{"formula": "Cr4GaC2S", "space_group": "P-6m2", "property": "plasma frequency and Fermi velocity", "method": {"name": "r²SCAN", "program": "The DFT code and BoltzTraP2 26.3.1", "known_error": "In our tests on 28 metals, its plasma frequencies missed the measured ones by 13% in the median and were mostly too high, most of all in the magnets Fe and FeSn, at 1.7 and 2.6 times the measured."}, "notes": ["BoltzTraP2 interpolated the bands from 676 irreducible k-points. The sums over the Fermi surface are at 300 K, without spin–orbit coupling. The plasma frequency is Drude's, unscreened. All electrons are taken to have one mean free path λ, which isn't calculated. Correlations that make electrons heavier are left out.", "These are the figures of the magnetic order that is given, and can change much with that order.", "The remaining notes are on the crystal's structure and ground state.", "r²SCAN can give a metal moments that are too large, or that the real one lacks, and can choose the wrong order."], "structure": {"cell": {"a": 3.074, "c": 11.497}, "sites": [["Cr", "2g", 0, 0, 0.3564], ["Cr", "2h", "1/3", "2/3", 0.1794], ["Ga", "1a", 0, 0, 0], ["C", "2i", "2/3", "1/3", 0.2636], ["S", "1d", "1/3", "2/3", 0.5]], "relaxed_in": "r²SCAN", "starting_structure": "a calculated one from the Open Quantum Materials Database"}, "values": {"plasma_frequency_eV": 1.74, "rms_fermi_velocity_1e5_m_per_s": 2.39, "resistivity_times_mean_free_path_1e-16_ohm_m2": 52.7, "lowest_plasma_frequency_eV": 0.36, "highest_plasma_frequency_eV": 2.11, "resistivity_times_mean_free_path_along_best_axis_1e-16_ohm_m2": 36.5, "resistivity_times_mean_free_path_along_worst_axis_1e-16_ohm_m2": 474}, "ground_state": {"method": "r²SCAN", "program": "dft", "energy_above_hull_meV_per_atom": 21, "magnetic_order": "antiferromagnetic"}, "notes_on_the_results": {"notes": ["The plasma frequency is 2.11 eV in the ab plane and 0.36 along c, with a root mean square of 1.74. On their own k-mesh, these sums have 0.24 states per eV and atom at the Fermi level.", "The resistivity times λ is 36.5 × 10⁻¹⁶ Ω m² in the ab plane and 474 along c, with a harmonic mean of 52.7."]}, "run_times": {"this_property": ["r²SCAN single point with band energies, 8 runs (16 atoms, 768 k-points, spin-polarised): from 13 s (bands at 54 k-points) to 3.1 min (bands at 320 k-points) on 16 vCPUs (AMD EPYC), summing to 8.8 min.", "BoltzTraP2, band interpolation and Boltzmann transport, 4 runs (16 atoms, 14 bands): from 5 s (54 irreducible k-points) to 11 s (676 irreducible k-points) on 4 vCPUs (AMD EPYC), summing to 28 s.", "Together these used 2.4 vCPU-hours."]}}